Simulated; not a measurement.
{"property": "formation energy and charge levels of a defect in a 2D semiconductor or insulator", "host": "monolayer WSe₂ (2H) under 2% biaxial compression", "formula": "WSe2", "defect": "a vacancy on a site of Se", "symbol": "v_Se", "series": ["Atoms on a site of Se, in monolayer WSe₂ under 2% biaxial compression, with what is put in changing", "v_Se in monolayer WSe₂, with the biaxial strain changing"], "method": "Plane-wave PAW DFT in our DFT code, on a free-standing monolayer that repeats only in its plane, with no symmetry and no vibrations. r²SCAN+rVV10 made 52 rough relaxations in a cell of 48 sites at one k-point, from different sites, remade bonds, random moves and net spins, and from the lowest neutral shapes among 120 relaxations in the learned potential PET-MAD and in another. r²SCAN+rVV10 relaxed the lowest few at each charge in the main cell of 108 sites at Γ, and HSE06, which has no dispersion here, relaxed the lowest few of those, and each charge's shape at the next. r²SCAN+rVV10 also tried HSE06's lowest. rev-vdW-DF2 relaxed only r²SCAN+rVV10's lowest, or failing that HSE06's. Each of these three functionals has its own lattice, which is strained and held. Forces were brought under 0.025 eV/Å. The charges from −2 to +2 were tried. The screened hybrid is a single point on HSE06's structure. It is r²SCAN with a share of exact exchange that follows the sheet's calculated screening, from 7% at short range to 100% at long range. Spin–orbit coupling is only in the values that name it, which are single points with any moment along the normal. Each listed charge's lowest state in the main cell was tested by our DFT code's search for lower electronic states. A charged cell is corrected to a lone defect by our own form of the dielectric-slab correction (after Komsa and others, Phys. Rev. X 4, 031044), with r²SCAN+rVV10's static polarisabilities and the far atoms' potentials.", "lab_check_and_known_error": "This kind missed its lab check for levels, sites and ionisation energies, and passed it for the type of doping. The levels were measured by tunnelling in Mo and W dichalcogenides on substrates, while these sheets are free, and are themselves uncertain by 0.1 to 0.35 eV. With spin–orbit shifts added, HSE06's one-electron levels missed 21 measured depths by 0.30 eV on average (14% of the gap, against a mark of 10%), mostly by being shallower, and ordered 87% of clearly different pairs rightly. Its charge transition levels missed 12 by 0.29 eV (15%), the screened hybrid's by 0.27 (14%), and both ordered only 55% rightly. HSE06 had the measured type of doping in 24 of 26 cases, and the site, shape or spin in 10 of 14, some of them measured on thicker crystals, and two hosts' ionisation energies missed by 3% on average. Before doubtful measurements were set aside those were 25 of 29, 10 of 15 and, for three hosts, 6%. No formation energy was checked against a measurement. In r²SCAN+rVV10, and mostly in Mo and W dichalcogenides, a cell about twice as large moved formation energies and levels by 0.02 eV on average (under 1% of the mean energy or gap), though a shallow carrier's can move by 0.2. In that functional VASP repeated 49 formation energies to 0.02 eV on average (0.7% of their mean size), and 99 levels to under 0.01 eV (0.3% of the gap). In 59 cases from across this kind, a search with three times the starts found an HSE06 state that was over 0.1 eV lower (4% of a typical gap) at 10 of 195 charges, by up to 0.85 eV, though at none in a Mo or W dichalcogenide.", "definitions": "A defect counts as named while its guests stay near their sites and no other atom leaves its own by most of a bond. Other defects of the same atoms, such as swaps, weren't searched in full. Charge transition levels are thermodynamic, between the lowest shapes and spins found at each charge, and include the weakly screened energy of charging a sheet in vacuum. Of the band gaps, only the screened hybrid's and G₀W₀'s have that energy too, so a level just beyond another method's edge (a negative depth) can be inside a free sheet's gap. The screened hybrid's depths can be a few tenths of an eV too large, as its gap is mostly wider than G₀W₀'s and lacks spin–orbit coupling. A substrate or a dielectric would narrow the gap, and make donors and acceptors shallower. A carrier spreads over the cell if its mean weight on the outer half of the atoms is over 60% of that on all. A charge that is only such a carrier isn't counted, and a method that doesn't hold a charge has no value for its levels. A defect that is positive at mid-gap acts as a donor, and one that is negative as an acceptor, while a neutral one may still be a deep trap. There two charges are given where a level lies within 0.1 eV, and a neutral defect's spread carrier counts as given up. The screening length is 2π times the in-plane polarisability. One-electron levels are Kohn–Sham eigenvalues above that method's valence band, aligned by the far atoms with no charge correction. They're among the ten bands on either side of the last filled one, less those that spread over the cell. Without spin or spin–orbit coupling each holds two electrons. HSE06's solid reservoirs have r²SCAN+rVV10's cells, which are scaled to its own minimum unless they hold layers, chains or molecules. In a limit that is rich in one of the host's elements, the monolayer sets the other's, and no further compound is considered. A method in which the monolayer is unstable against its elements has no such limits. Heights count from the bent sheet, and nearest atoms are in Å from the defect's middle, with z along the normal. Moments are Hirshfeld's. A small v is a vacancy.", "notes": ["At the charge +2, r²SCAN+rVV10 didn't hold a further hole at the defect.", "At the charge +1, r²SCAN+rVV10 didn't hold a further hole at the defect.", "In HSE06 the level to the charge -2 lies well inside the conduction band, and isn't listed."], "host_values": {"lattice_constants_Å": {"HSE06": [3.221], "r²SCAN+rVV10": [3.233], "rev-vdW-DF2": [3.238]}, "bonds_in_HSE06_Å": {"W–Se": [2.51]}, "band_gap_eV": {"HSE06": 2.15, "screened hybrid": 2.67, "r²SCAN+rVV10": 1.77, "rev-vdW-DF2": 1.55, "r²SCAN+rVV10 with spin–orbit coupling": 1.42}, "valence_band_from_the_vacuum_eV": {"HSE06": -5.4, "screened hybrid": -5.7, "r²SCAN+rVV10": -5.26, "rev-vdW-DF2": -5.24, "r²SCAN+rVV10 with spin–orbit coupling": -5.03}, "static_screening_length_in_r²SCAN+rVV10_Å": 43.5, "formation_energy_eV_per_formula_unit": {"HSE06": -1.9, "r²SCAN+rVV10": -1.58, "rev-vdW-DF2": -1.44}}, "formation_energy_when_neutral_eV": {"from solid Se (P3_121)": {"HSE06": 2.47, "r²SCAN+rVV10": 2.45, "rev-vdW-DF2": 2.27}, "W-rich": {"HSE06": 1.52, "r²SCAN+rVV10": 1.66, "rev-vdW-DF2": 1.55}, "Se-rich": {"HSE06": 2.47, "r²SCAN+rVV10": 2.45, "rev-vdW-DF2": 2.27}}, "charge_with_the_Fermi_level_at_mid_gap": {"HSE06": "0", "screened hybrid": "0", "r²SCAN+rVV10": "0", "rev-vdW-DF2": "0"}, "charges_stable_within_the_gap": {"HSE06": [0, -1], "screened hybrid": [0, -1]}, "charge_transition_levels": [{"transition": "(0/-1)", "from_the_vacuum_eV": {"HSE06": -3.62, "screened hybrid": -3.66, "r²SCAN+rVV10": -3.68, "rev-vdW-DF2": -3.71, "r²SCAN+rVV10 with spin–orbit coupling": -3.67}, "above_the_valence_band_eV": {"HSE06": 1.79, "screened hybrid": 2.04, "r²SCAN+rVV10": 1.59, "rev-vdW-DF2": 1.53, "r²SCAN+rVV10 with spin–orbit coupling": 1.35}, "below_the_conduction_band_eV": {"HSE06": 0.37, "screened hybrid": 0.63, "r²SCAN+rVV10": 0.18, "rev-vdW-DF2": 0.02, "r²SCAN+rVV10 with spin–orbit coupling": 0.07}}], "agreement_of_the_methods": "HSE06, r²SCAN+rVV10 and rev-vdW-DF2 agree on the sign of the formation energy from the elements, and span 0.20 eV, or 8% of the largest. HSE06, screened hybrid, r²SCAN+rVV10 and rev-vdW-DF2 agree on its charge at mid-gap. From the vacuum, the 4 functionals' (0/-1) levels span 0.09 eV, or 4% of HSE06's gap.", "states": [{"charge": 0, "method": "HSE06", "net_spin_μB": 0, "structure": "A site of Se is empty, and around it W–W is 3.00 Å, against 3.22 Å in the perfect sheet.", "one_electron_levels_in_the_gap_eV": {"HSE06": ["1.76 (×2): empty, 66% on W, 34% on Se"], "r²SCAN+rVV10 with spin–orbit coupling": ["1.04 (×2): empty", "1.24 (×2): empty"]}, "nearest_atoms": ["W -1.50 0.87 -0.16", "W 1.50 0.87 -0.16", "W 0.00 -1.73 -0.16", "Se -1.55 2.68 1.59", "Se 1.54 -2.68 1.59", "Se 1.55 2.68 1.59", "Se -3.09 0.00 1.59", "Se 3.09 0.00 1.59", "Se -1.54 -2.68 1.59", "Se 0.00 0.00 -1.95"]}, {"charge": -1, "method": "HSE06", "net_spin_μB": 1, "structure": "A site of Se is empty, and around it W–W is 2.96 (×2) and 3.14 Å, against 3.22 Å in the perfect sheet.", "largest_moments_μB": ["W 0.42", "W 0.40", "W -0.06"], "one_electron_levels_in_the_gap_eV": {"HSE06": ["1.11: up, filled, 67% on W, 33% on Se", "2.02: down, empty, 59% on W, 41% on Se"], "r²SCAN+rVV10 with spin–orbit coupling": ["0.91: filled", "1.32: empty"]}, "charge_correction_eV": 0.78, "nearest_atoms": ["W -1.46 0.85 -0.14", "W 1.50 0.95 -0.19", "W -0.06 -1.78 -0.19", "Se 3.07 0.03 1.56", "Se -3.08 -0.02 1.59", "Se -1.52 2.68 1.59", "Se 1.51 -2.68 1.56", "Se 1.55 2.70 1.60", "Se -1.56 -2.70 1.60", "Se 0.02 -0.01 -1.95"]}], "run_times": ["r²SCAN+rVV10 single point in our DFT code (48 atoms): 22 s on 4 vCPUs (AMD EPYC).", "r²SCAN+rVV10 rough relaxations of the search, up to eight in turn, in our DFT code, 15 runs (47 atoms): 36 to 1,665 s each on 4 vCPUs (AMD EPYC, Intel Xeon).", "relaxations with a learned potential, and not DFT (47 atoms): 5 s on one shared H100.", "relaxations with the learned potential PET-MAD, and not DFT (47 atoms): 54 s on 16 vCPUs (Intel Xeon).", "r²SCAN+rVV10 single point in our DFT code, 5 runs (107 to 108 atoms): 66 to 221 s each on 16 vCPUs (Intel Xeon, Intel Xeon 6975P-C).", "r²SCAN+rVV10 relaxation in our DFT code, 6 runs (107 atoms): 82 to 192 s each on 16 vCPUs (AMD EPYC, Intel Xeon).", "HSE06 single point in our DFT code (108 atoms): 206 s on 16 vCPUs (Intel Xeon).", "HSE06 relaxation in our DFT code, 3 runs (107 atoms): 220 to 572 s each on 16 vCPUs (AMD EPYC).", "HSE06 search for a lower electronic state in our DFT code, 3 runs (107 atoms): 42 to 62 s each on one H100.", "r²SCAN+rVV10 search for a lower electronic state in our DFT code, 4 runs (107 atoms): 185 to 337 s each on 16 vCPUs (AMD EPYC).", "screened hybrid single point in our DFT code (108 atoms): 26 s on one H100.", "screened hybrid single point with a search for a lower electronic state in our DFT code, 3 runs (107 atoms): 43 to 120 s each on one H100.", "rev-vdW-DF2 single point in our DFT code (108 atoms): 39 s on 16 vCPUs (Intel Xeon).", "rev-vdW-DF2 relaxation with a search for a lower electronic state in our DFT code, 3 runs (107 atoms): 67 to 201 s each on 16 vCPUs (AMD EPYC).", "r²SCAN+rVV10 spin–orbit single point in our DFT code (108 atoms): 21 s on one H100.", "r²SCAN+rVV10 spin–orbit single point with a search for a lower electronic state in our DFT code, 3 runs (107 atoms): 21 to 43 s each on one H100."]}